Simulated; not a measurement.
{"material": "amorphous SiO₂/largely crystalline HfO₂ with an oxide layer of 75% Ge and 25% Th", "family": "dipole layers between amorphous silica and largely crystalline hafnia", "design": {"dopant": "Ge", "codopant": "Th", "share": 25}, "added_cations_1e14_per_cm2": {"Ge": 5.44, "Th": 1.81}, "method": "Learned potentials made this structure. NEP89 quenched the two films, and PET-MAD relaxed them, and then, with every mass set to 25 u, melted the middle of the stack at 5000 K, held it at 3200 K for 4.5 ps, cooled it to 1400 K in 9 ps and then to 100 K, and relaxed it. r²SCAN at 500 eV (PAW, Γ point, dipole correction) then relaxed it for up to 12 steps, towards 0.12 eV/Å. Atoms tagged 0 stayed where the potentials put them, and those tagged 2 moved as one body. The undoped stacks' and crystalline oxides' values were calculated beforehand in the DFT code, with the same PAW files. A threshold shift is the vacuum step of a blank, which is the same stack with a layer of HfO₂, less this stack's.", "check_against_measurements": "This method missed its check: for six elements, differences between mean shifts were 0.32 V off, where 0.25 was allowed and predicting no change gives 0.44. That supports a large change's direction, and not its size. The other quantities are unchecked. No measured shift was compared for Ge. No measured shift was compared for Th.", "limits": "There is no silicon channel, gate metal or fixed charge, and the layer was put at the interface by hand. The potentials have no explicit long-range electrostatics. PET-MAD's energies favour large dipoles more than r²SCAN's do, so it probably exaggerates differences between layers. The slab's free faces can set its gap. The melt's height is fixed by an assumed volume for each oxide, which the added thickness mostly repeats.", "note": "This is one small glass. Its step scatters from glass to glass by 0.6 to 1.2 V, depending on the layer, so only the mean of many is a prediction. A state's shares are as the DFT code divides it among the atoms, and another division would give other shares.", "zero_of_the_shifts": "The blank only adds HfO₂ to HfO₂, which should shift nothing, yet its vacuum step lies 0.26 ± 0.05 V from that of the stack with no layer, for an unknown cause. So the zero of these shifts is unsure by about that much, and those from the blank were mostly more negative than the measured ones. This layer's mean shift is negative from the blank and positive from the stack with no layer, so the calculation doesn't show which way it moves a threshold.", "threshold_shift_of_all_cells_V": {"mean": -0.106, "standard_error": 0.07, "cells": 124, "mean_from_the_stack_with_no_layer": 0.166}, "r2SCAN": {"vacuum_step_hafnia_less_silica_eV": -1.583, "slab_gap_eV": 4.165, "highest_filled_state_shares": {"O": 0.92, "Si": 0.01, "Hf": 0.07, "Ge": 0.0, "Th": 0.0}, "lowest_empty_state_shares": {"O": 0.43, "Si": 0.0, "Hf": 0.51, "Ge": 0.06, "Th": 0.0}, "threshold_shift_V": 0.849, "largest_force_left_eV_per_angstrom": 0.088, "dopants": {"Ge": {"effective_coordination_number": 4.1, "oxygen_bond_angstrom": 1.767, "share_of_its_oxygens_on_Si": 0.35, "share_of_its_oxygens_on_Hf": 0.52}, "Th": {"effective_coordination_number": 5.02, "oxygen_bond_angstrom": 2.302, "share_of_its_oxygens_on_Si": 0.27, "share_of_its_oxygens_on_Hf": 0.64}}, "Si_O_Si_bridges": 40, "oxygens_on_one_Si": 15, "O_O_bonds": 0}, "structure_from_the_learned_potentials": {"cell_angstrom": [10.5, 10.5, 30.0], "elements": "O O Si O O O O O O O Si O O O Si Si O O Si Si O O Si Si O O Si O Si Si O Si Si Si Si Si O Si Si O Si O Si O O O O O Si O O O O O O Si O O O O O O O Si O O Si O O O O O O Hf Hf Hf O O O Hf O O O O O Hf O O O Hf Hf Hf O O O Hf O O O O O Hf O O O O O O O Hf O O O O Hf O Hf O O Hf Hf O O O Hf O O O O O Hf O Hf Hf Hf Hf O Hf O O O Hf O Hf Ge O O O Th Ge O O Ge O Ge O O Ge O O Ge O O O O O Th O", "tags": "101000101101001011110110100000111000111111111010111100001000001000010111221122212111221111121222212112122121221211111212211122222221111211122221111111111111111111111111", "positions_angstrom": [[8.403, 8.607, 10.392], [10.096, 2.97, 6.407], [3.662, 9.34, 13.93], [10.276, 7.886, 8.53], [8.275, 9.634, 7.886], [0.673, 5.413, 7.648], [7.692, 2.964, 10.318], [6.567, 9.819, 5.742], [1.163, 6.292, 10.077], [2.619, 2.764, 13.799], [7.968, 6.648, 6.756], [5.452, 2.787, 13.848], [10.433, 0.871, 7.951], [6.603, 4.826, 8.748], [8.472, 5.16, 12.176], [10.237, 1.318, 6.396], [4.697, 5.173, 13.586], [0.807, 1.328, 15.687], [5.621, 1.213, 14.066], [2.263, 5.564, 11.017], [8.426, 7.992, 5.9], [3.594, 1.942, 11.414], [5.768, 4.158, 12.994], [3.906, 7.888, 8.306], [3.635, 6.409, 11.102], [9.047, 0.356, 5.772], [1.273, 0.52, 8.782], [5.052, 3.951, 6.926], [8.095, 9.594, 6.274], [8.754, 8.41, 8.838], [7.384, 4.484, 13.194], [4.434, 7.789, 11.225], [3.145, 2.659, 10.03], [2.573, 0.771, 6.242], [4.541, 2.48, 7.377], [5.128, 10.182, 6.407], [3.845, 8.65, 12.488], [8.902, 10.189, 15.886], [0.262, 0.531, 11.36], [10.291, 9.332, 15.931], [6.744, 4.292, 10.246], [5.998, 7.48, 11.413], [2.839, 1.584, 12.785], [2.669, 4.16, 10.302], [1.713, 5.419, 12.511], [2.347, 10.496, 7.678], [5.571, 4.025, 11.343], [4.578, 6.407, 8.157], [9.311, 3.175, 10.334], [9.634, 4.174, 11.616], [7.643, 5.526, 10.817], [9.553, 10.281, 12.081], [7.896, 7.128, 8.325], [5.435, 1.147, 7.089], [3.135, 2.264, 6.581], [9.962, 4.317, 7.369], [8.75, 0.745, 17.095], [4.354, 2.448, 8.983], [2.32, 7.533, 8.067], [6.473, 6.124, 6.398], [8.878, 5.3, 6.646], [1.109, 0.936, 5.561], [4.154, 8.525, 9.793], [0.96, 6.769, 8.542], [9.624, 3.639, 8.816], [4.681, 8.892, 7.292], [5.628, 5.337, 7.549], [1.89, 1.892, 9.379], [3.78, 10.468, 5.483], [1.475, 0.809, 12.404], [4.024, 0.534, 13.573], [0.861, 10.158, 10.098], [5.807, 5.68, 22.507], [7.062, 2.178, 24.088], [10.35, 5.793, 17.031], [5.835, 2.052, 20.386], [8.53, 5.682, 22.693], [5.808, 2.179, 22.506], [5.77, 0.43, 24.463], [8.452, 7.44, 18.913], [5.768, 7.435, 24.462], [10.057, 0.504, 20.844], [4.375, 5.43, 18.767], [8.826, 0.599, 14.54], [0.515, 3.931, 24.454], [9.646, 7.431, 22.981], [2.132, 1.944, 20.129], [7.002, 7.527, 20.375], [4.582, 0.418, 20.789], [3.151, 0.674, 18.711], [0.486, 2.734, 17.04], [7.064, 9.177, 24.088], [7.145, 0.411, 20.486], [3.282, 2.181, 22.702], [5.81, 9.176, 22.505], [9.645, 3.931, 22.98], [0.516, 0.43, 24.455], [7.258, 5.37, 19.148], [8.532, 9.18, 22.694], [5.041, 3.932, 20.836], [7.397, 2.513, 19.04], [4.394, 7.433, 22.992], [7.514, 8.82, 13.124], [8.212, 7.429, 24.511], [2.957, 3.931, 24.514], [4.663, 9.672, 18.408], [5.769, 3.933, 24.463], [2.332, 4.495, 20.709], [8.209, 3.931, 24.507], [1.807, 9.18, 24.088], [9.817, 7.373, 20.925], [0.515, 7.43, 24.455], [10.08, 3.715, 20.842], [2.371, 2.279, 17.623], [5.688, 5.888, 20.4], [2.45, 9.949, 17.076], [8.636, 0.469, 19.05], [0.558, 5.675, 22.498], [4.542, 2.217, 18.872], [1.808, 5.678, 24.087], [7.064, 5.681, 24.088], [9.137, 3.925, 17.232], [2.106, 9.424, 14.363], [0.714, 4.36, 15.744], [9.645, 0.432, 22.982], [3.28, 9.183, 22.702], [2.956, 0.431, 24.517], [3.281, 5.682, 22.701], [0.555, 2.179, 22.5], [8.211, 0.429, 24.51], [4.396, 0.432, 22.994], [9.688, 9.161, 18.993], [5.912, 9.327, 16.602], [0.568, 8.941, 20.437], [5.856, 9.259, 20.196], [4.396, 3.933, 22.991], [4.533, 7.542, 20.712], [3.035, 3.732, 19.094], [10.263, 1.875, 18.832], [0.557, 9.176, 22.5], [8.528, 2.18, 22.694], [1.809, 2.18, 24.086], [2.954, 7.431, 24.516], [0.667, 5.515, 20.383], [8.159, 10.411, 13.109], [1.675, 7.238, 19.873], [1.263, 4.503, 18.357], [10.108, 1.854, 10.726], [2.96, 7.767, 18.119], [1.31, 10.168, 15.755], [6.338, 4.329, 16.865], [9.85, 5.97, 18.952], [7.69, 7.764, 11.755], [5.773, 0.648, 15.551], [7.622, 3.99, 18.075], [7.675, 9.15, 15.852], [8.852, 6.674, 12.578], [0.423, 2.14, 20.529], [7.178, 9.34, 18.501], [1.37, 7.093, 16.871], [5.21, 5.635, 17.122], [3.713, 5.583, 16.284], [5.528, 7.35, 17.328], [8.69, 6.882, 17.022], [2.192, 9.668, 19.607], [6.659, 0.795, 12.886], [2.598, 4.884, 14.425], [4.577, 8.802, 15.117]]}, "structure_after_r2SCAN": {"cell_angstrom": [10.5, 10.5, 30.0], "elements": "O O Si O O O O O O O Si O O O Si Si O O Si Si O O Si Si O O Si O Si Si O Si Si Si Si Si O Si Si O Si O Si O O O O O Si O O O O O O Si O O O O O O O Si O O Si O O O O O O Hf Hf Hf O O O Hf O O O O O Hf O O O Hf Hf Hf O O O Hf O O O O O Hf O O O O O O O Hf O O O O Hf O Hf O O Hf Hf O O O Hf O O O O O Hf O Hf Hf Hf Hf O Hf O O O Hf O Hf Ge O O O Th Ge O O Ge O Ge O O Ge O O Ge O O O O O Th O", "tags": "101000101101001011110110100000111000111111111010111100001000001000010111221122212111221111121222212112122121221211111212211122222221111211122221111111111111111111111111", "positions_angstrom": [[8.404, 8.643, 10.382], [10.096, 2.97, 6.407], [3.792, 9.412, 13.915], [10.276, 7.886, 8.53], [8.275, 9.634, 7.886], [0.673, 5.413, 7.648], [7.724, 2.98, 10.34], [6.567, 9.819, 5.742], [1.166, 6.299, 10.08], [2.717, 2.789, 13.791], [7.968, 6.648, 6.756], [5.497, 2.884, 13.826], [10.433, 0.871, 7.951], [6.603, 4.826, 8.748], [8.547, 5.214, 12.136], [10.237, 1.318, 6.396], [4.834, 5.3, 13.565], [0.943, 1.46, 15.673], [5.712, 1.315, 14.026], [2.273, 5.579, 11.019], [8.426, 7.992, 5.9], [3.635, 1.967, 11.388], [5.861, 4.238, 12.972], [3.906, 7.888, 8.306], [3.644, 6.429, 11.094], [9.047, 0.356, 5.772], [1.273, 0.52, 8.782], [5.052, 3.951, 6.926], [8.095, 9.594, 6.274], [8.754, 8.41, 8.838], [7.477, 4.52, 13.16], [4.468, 7.793, 11.216], [3.141, 2.67, 10.017], [2.573, 0.771, 6.242], [4.541, 2.48, 7.377], [5.128, 10.182, 6.407], [3.93, 8.67, 12.494], [9.057, 10.344, 15.849], [0.312, 0.532, 11.372], [10.437, 9.476, 15.921], [6.792, 4.316, 10.242], [6.031, 7.464, 11.388], [2.906, 1.612, 12.768], [2.672, 4.173, 10.298], [1.754, 5.43, 12.523], [2.347, 10.496, 7.678], [5.617, 4.087, 11.338], [4.578, 6.407, 8.157], [9.342, 3.178, 10.341], [9.701, 4.212, 11.585], [7.714, 5.548, 10.776], [9.633, 10.234, 12.093], [7.896, 7.128, 8.325], [5.435, 1.147, 7.089], [3.135, 2.264, 6.581], [9.962, 4.317, 7.369], [8.904, 0.916, 17.045], [4.354, 2.448, 8.983], [2.32, 7.533, 8.067], [6.473, 6.124, 6.398], [8.878, 5.3, 6.646], [1.109, 0.936, 5.561], [4.171, 8.533, 9.788], [0.96, 6.769, 8.542], [9.624, 3.639, 8.816], [4.681, 8.892, 7.292], [5.628, 5.337, 7.549], [1.881, 1.903, 9.377], [3.78, 10.468, 5.483], [1.535, 0.839, 12.399], [4.145, 0.588, 13.522], [0.893, 10.159, 10.102], [6.018, 5.864, 22.478], [7.273, 2.362, 24.059], [10.521, 5.98, 16.986], [6.021, 2.238, 20.35], [8.741, 5.867, 22.664], [6.019, 2.363, 22.477], [5.981, 0.614, 24.434], [8.625, 7.632, 18.845], [5.979, 7.619, 24.434], [10.245, 0.689, 20.817], [4.579, 5.596, 18.744], [8.972, 0.707, 14.475], [0.726, 4.115, 24.426], [9.857, 7.615, 22.952], [2.311, 2.14, 20.083], [7.19, 7.712, 20.323], [4.785, 0.598, 20.769], [3.326, 0.86, 18.66], [0.657, 2.894, 17.004], [7.275, 9.361, 24.059], [7.338, 0.587, 20.445], [3.493, 2.366, 22.673], [6.021, 9.36, 22.476], [9.855, 4.115, 22.951], [0.727, 0.614, 24.426], [7.454, 5.532, 19.127], [8.743, 9.364, 22.665], [5.255, 4.112, 20.817], [7.571, 2.688, 19.0], [4.605, 7.618, 22.964], [7.487, 8.915, 13.087], [8.422, 7.613, 24.482], [3.167, 4.115, 24.486], [4.841, 9.85, 18.37], [5.979, 4.117, 24.434], [2.546, 4.702, 20.679], [8.42, 4.115, 24.478], [2.018, 9.364, 24.059], [10.02, 7.556, 20.908], [0.725, 7.615, 24.426], [10.273, 3.9, 20.808], [2.549, 2.45, 17.567], [5.886, 6.07, 20.367], [2.626, 10.119, 17.038], [8.816, 0.646, 19.005], [0.769, 5.859, 22.47], [4.717, 2.398, 18.85], [2.019, 5.863, 24.058], [7.274, 5.865, 24.059], [9.321, 4.114, 17.214], [2.242, 9.534, 14.358], [0.908, 4.512, 15.737], [9.856, 0.616, 22.953], [3.491, 9.367, 22.673], [3.166, 0.616, 24.488], [3.491, 5.866, 22.672], [0.766, 2.363, 22.471], [8.422, 0.614, 24.481], [4.607, 0.616, 22.965], [9.869, 9.345, 18.969], [6.075, 9.474, 16.569], [0.754, 9.12, 20.406], [6.047, 9.445, 20.161], [4.607, 4.117, 22.962], [4.728, 7.725, 20.674], [3.205, 3.91, 19.06], [10.437, 2.051, 18.796], [0.768, 9.36, 22.471], [8.739, 2.364, 22.665], [2.02, 2.364, 24.058], [3.165, 7.615, 24.487], [0.867, 5.699, 20.343], [8.236, 10.467, 13.102], [1.867, 7.43, 19.853], [1.429, 4.663, 18.358], [10.116, 1.85, 10.76], [3.146, 7.949, 18.096], [1.457, 10.305, 15.74], [6.516, 4.497, 16.83], [10.063, 6.21, 18.902], [7.702, 7.817, 11.756], [5.88, 0.768, 15.515], [7.798, 4.164, 18.038], [7.83, 9.305, 15.807], [8.879, 6.735, 12.561], [0.604, 2.32, 20.492], [7.353, 9.512, 18.452], [1.533, 7.287, 16.87], [5.371, 5.786, 17.084], [3.858, 5.693, 16.276], [5.696, 7.5, 17.296], [8.848, 7.046, 16.968], [2.366, 9.858, 19.561], [6.783, 0.929, 12.871], [2.767, 4.916, 14.397], [4.715, 8.897, 15.106]]}, "run_times": ["melt and quench of 2 cells with the learned potential PET-MAD, 64 runs (168 atoms): 2,076 to 5,942 s each on 4 vCPUs (AMD EPYC, Intel Xeon).", "r²SCAN relaxation, 127 runs (168 atoms): 163 to 1,431 s each on 16 vCPUs (AMD EPYC, Intel Xeon).", "HSE06 single point, 4 runs (168 atoms): 518 to 877 s each on 16 vCPUs (AMD EPYC, Intel Xeon)."]}